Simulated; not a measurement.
{"formula": "TiCuAl", "space_group": "P-62m", "property": "Bader charges", "method": {"name": "r²SCAN, with Bader's analysis of the density", "program": "our DFT code", "known_error": "In our tests on over 100 crystals, our DFT code's and VASP's mean charges of an element differed by 0.01 e in the median, and by about 0.3 e at most, in perchlorates, where our DFT code's match a calculation with all the electrons."}, "notes": ["Sites are numbered by element in the order of the structure's list, and are given only where an element's atoms differ by 0.05 e or more.", "A Bader charge is not an oxidation state: in a salt it's usually smaller, and in an alloy it also counts how the atoms share the space.", "Our own script averages the atoms' charges, and gives any maximum of the density on a bond between two like atoms of a non-metal or metalloid to those atoms.", "Electrons between the atoms, as in an electride, count as an atom's unless the density has a maximum there."], "values": {"mean_charges_e": {"Ti": 1.18, "Cu": -2.05, "Al": 0.87}, "charges_of_unlike_sites_e": {"Cu1": -2.56, "Cu2": -1.79}, "mean_basin_volumes_Å3": {"Ti": 11.4, "Cu": 20.7, "Al": 11.2}}, "structure": {"cell": {"a": 7.025, "c": 3.041}, "sites": [["Ti", "3f", 0.3878, 0, 0], ["Cu", "1a", 0, 0, 0], ["Cu", "2d", "1/3", "2/3", 0.5], ["Al", "3g", 0.7259, 0, 0.5]], "relaxed_in": "r²SCAN", "starting_structure": "a calculated one from the Alexandria database"}, "ground_state": {"method": "r²SCAN", "program": "our DFT code", "energy_above_hull_meV_per_atom": 64, "magnetic_order": "none"}, "notes_on_the_results": {"notes": ["The remaining notes are on the crystal's structure and ground state.", "The crystal lies 64 meV per atom above another structure of this formula, one from our own calculations in space group Cmcm."]}, "run_times": {"this_property": ["Our DFT code, r²SCAN single point with Bader charges (9 atoms, 784 k-points): 48 s on 4 vCPUs (Intel Xeon)."]}}